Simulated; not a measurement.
{"formula": "Mg2Ag7Zn2", "space_group": "Imm2", "property": "orbital make-up of the electronic states", "method": {"name": "r²SCAN, with Löwdin's projections of the states", "program": "our DFT code", "known_error": "In our tests on 61 crystals, our DFT code and VASP agreed within 0.05 eV on a centre and 1 point on a share nine times in ten, but another choice of orbitals often changes a share by 10 to 60% of itself, and typically moves a centre by 0.1 eV, or by 0.3 for an early metal's d and 0.7 for a metal's p."}, "notes": ["Our DFT code projects the states on free atoms' orbitals, made orthogonal by Löwdin's method, and our own script averages over energy, so counts and shares are approximate.", "A shell's centre is the mean energy of the middle 80% of its filled states, over all its element's atoms, and its marks are the means around their 10% and 90% points. Its count includes its share of the bonds, so a formally empty shell has one too.", "In our tests against measurement (in arXiv:1505.05245 and arXiv:2007.11150), r²SCAN put the d states of Zn and Cd 1.6 to 3.2 eV too high.", "Energies are from the Fermi level, and states are counted down to −12 eV, or −17 for Zn 3d. A shell may have gaps between its marks, so its centre is a mean and needn't be a level. Weight in a distant band can pull a mark far out, and the centre too.", "Densities of states are of both spins, and are converged to about 5%, except beside narrow peaks and in dips. Those at the Fermi level are averaged over about 0.1 eV, so beside a steep edge they take in its tail."], "caution": "Some of these results are doubtful; see the notes after them.", "values": {"filled_shells": {"Ag 4d": {"electrons_per_atom": 9.9, "centre_eV": -5.12, "lower_mark_eV": -6.2, "upper_mark_eV": -4.1}, "Zn 3d": {"electrons_per_atom": 10.0, "centre_eV": -7.66, "lower_mark_eV": -7.9, "upper_mark_eV": -6.9}}, "states_at_the_fermi_level_per_eV_per_atom": 0.27, "mean_states_per_eV_per_atom_in_ranges_from_the_fermi_level": {"−1.5 to 0 eV": 0.28, "−0.3 to 0 eV": 0.28, "0 to 0.3 eV": 0.27, "0 to 1.5 eV": 0.26}, "shares_at_the_fermi_level_percent": {"Ag 4d": 7, "the rest": 92}, "states_at_the_fermi_level_per_eV_per_atom_of_its_element": {"Ag 4d": 0.031, "Zn 3d": 0.004}}, "structure": {"cell": {"a": 4.48, "b": 12.61, "c": 6.724}, "sites": [["Mg", "4d", 0, 0.2059, 0], ["Ag", "2a", 0, 0, 0.1852], ["Ag", "4d", 0, 0.1562, 0.4991], ["Ag", "4d", 0, 0.3612, 0.7089], ["Ag", "4d", 0, 0.3717, 0.2927], ["Zn", "2a", 0, 0, 0.7781], ["Zn", "2b", 0, 0.5, 0.9911]], "relaxed_in": "r²SCAN", "starting_structure": "a calculated one from the Alexandria database"}, "ground_state": {"method": "r²SCAN", "program": "our DFT code", "energy_above_hull_meV_per_atom": 65, "magnetic_order": "none"}, "notes_on_the_results": {"notes": ["Within 1.5 eV of the Fermi level the density of states, per eV and atom and averaged over about 0.1 eV, is highest (0.31) at −0.65 eV. Within 1.5 eV of the Fermi level it is lowest (0.21) at +1.35 eV.", "The rest of the states lies in shells that aren't named, such as most elements' outer s, or in no orbital, as between the atoms. At the Fermi level it is so large that the named shells are a poor description. Most metals' empty p shells aren't projected on, so their neighbours' counts and shares take in part of that weight."]}, "run_times": {"this_property": ["Our DFT code, r²SCAN single point with density of states (11 atoms, 9×9×9 k-mesh, 16×16×16 k-mesh for the density of states): 1.7 min on 16 vCPUs (AMD EPYC)."]}}